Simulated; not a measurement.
{"formula": "HfZrO4", "space_group": "P2_1", "property": "a dopant's or impurity's charge states, levels and formation energy", "of": {"defect": "H on O's site", "site": ["O", "2a", 0.428, 0.1385, 0.3663]}, "series": ["Guests on O's site in HfZrO4 (P2_1)", "H on O's site in different crystals"], "results": {"r²SCAN": {"method": {"name": "r²SCAN supercell at one k-point, searched from several starting structures in PBEsol, corrected for its size, and set against HSE06's band edges, with the energies of the states that are stable or nearly so from a larger supercell of 192 atoms", "program": "VASP 6.6.1 for the supercells and the alignment of the band edges, and our DFT code for the host's permittivities, gap in HSE06 and competing phases, with our own scripts for the search, the relaxations and the size correction", "known_error": "As it's run here, 16 levels of single donors were 0.12 eV from measured ones on average, or 39% of their mean depth. It gave no value for 4 more, which may be the harder ones. The tests of the method as it's run here weren't blind: the calculation, and our rules for which values count, were refined after results on those cases had been seen, though nothing was fitted to them. With earlier builds and no larger supercell, a blind test missed our pass mark on 20 donors, whose depths were 0.15 eV from measured ones on average (75% of the mean depth). Formation energies were checked only for 8 interstitial 3d metals in Si, and were 0.43 eV (16%) from measured ones on average, and mostly too low.", "formation_energies": "They are VASP's, all lowered by 0.15 eV, which is our DFT code's difference from it on single points at a charge of +1, each with its own elements. That is because VASP's PAW files here are lighter."}, "values": {"host_band_gap_in_HSE06_eV": 5.71, "stable_charges": [1, 0, -1], "further_charges_may_be_stable": true, "transition_levels": [{"charges": "+1/0", "above_valence_band_eV": 4.83, "below_conduction_band_eV": 0.87}, {"charges": "0/-1", "above_valence_band_eV": 4.84, "below_conduction_band_eV": 0.87}], "formation_energy_with_fermi_level_at_valence_band_top_eV": {"+1": -3.49, "0": 1.34, "-1": 6.18}, "formation_energy_with_fermi_level_in_mid_gap_eV": -0.64, "growth_for_these_energies": {"favours_the_defect": "most", "chemical_potentials_from_elements_at_0_K_eV": {"H": -0.71, "O": -5.38}, "in_equilibrium_with": ["the phases into which the crystal would decompose, in its place", "solid ZrH₂ from the Materials Project", "solid ZrO₂ from the Materials Project"]}, "unpaired_electrons": {"+1": 0, "0": 1, "-1": 0}, "capture_of_a_carrier": {"charge_before": 0, "captures": "hole", "zero_phonon_line_eV": 4.83, "relaxation_energy_eV": 0.94, "mean_phonon_energy_meV": 66, "huang_rhys_factor": 14.1, "classical_barrier_to_nonradiative_capture_eV": 4.06, "emission_peak_if_radiative_eV": 3.9, "emission_width_at_300_K_eV": 0.63}}, "bader_charges": {"method": "Bader's partition of r²SCAN's density in our DFT code, on VASP's structures and spins, in units of e. They are usually much smaller than formal charges.", "by_the_cell's_charge": {"+1": {"guest": -0.65, "atom_that_it_replaces": -1.34, "nearest_neighbours": [{"element": "Hf", "count": 1, "mean_charge": 2.7, "in_the_perfect_crystal": 2.74}, {"element": "Zr", "count": 2, "mean_charge": 2.65, "in_the_perfect_crystal": 2.69}, {"element": "O", "count": 1, "mean_charge": -1.37, "in_the_perfect_crystal": -1.37}]}, "0": {"guest": -0.71, "atom_that_it_replaces": -1.34, "nearest_neighbours": [{"element": "Hf", "count": 1, "mean_charge": 2.66, "in_the_perfect_crystal": 2.74}, {"element": "Zr", "count": 2, "mean_charge": 2.53, "in_the_perfect_crystal": 2.69}, {"element": "O", "count": 1, "mean_charge": -1.38, "in_the_perfect_crystal": -1.37}]}, "−1": {"guest": -0.69, "atom_that_it_replaces": -1.34, "nearest_neighbours": [{"element": "Hf", "count": 1, "mean_charge": 2.47, "in_the_perfect_crystal": 2.74}, {"element": "Zr", "count": 2, "mean_charge": 2.45, "in_the_perfect_crystal": 2.69}, {"element": "O", "count": 1, "mean_charge": -1.36, "in_the_perfect_crystal": -1.36}]}, "−2": {"guest": -0.71, "atom_that_it_replaces": -1.34, "nearest_neighbours": [{"element": "Hf", "count": 1, "mean_charge": 2.18, "in_the_perfect_crystal": 2.74}, {"element": "Zr", "count": 2, "mean_charge": 2.31, "in_the_perfect_crystal": 2.69}]}, "−3": {"guest": -0.84, "atom_that_it_replaces": -1.34, "nearest_neighbours": [{"element": "Hf", "count": 1, "mean_charge": 2.47, "in_the_perfect_crystal": 2.74}, {"element": "Zr", "count": 2, "mean_charge": 1.91, "in_the_perfect_crystal": 2.69}, {"element": "O", "count": 1, "mean_charge": -1.37, "in_the_perfect_crystal": -1.36}]}}}, "second_code": {"method": "Our DFT code repeated the stable states in r²SCAN as single points on VASP's structures and spins, with its own PAW files and its own energies of the elements. It then searched each for a lower electronic state, with the spin free and the atoms held. The structures, the band edges, any change in a larger supercell and any hydrogen-like estimate are taken from the first calculation, so those aren't checked.", "levels_above_valence_band": {"(+1/0)": {"VASP_eV": 4.83, "dft_eV": 4.86, "difference_as_percent_of_the_gap": 0.4}, "(0/−1)": {"VASP_eV": 4.84, "dft_eV": 4.85, "difference_as_percent_of_the_gap": 0.2}}, "formation_energy_from_the_elements_in_mid_gap": {"VASP_eV": 4.18, "dft_eV": 4.03, "difference_as_percent": -3.5}, "search_by_charge": {"+1": "It found no state more than 0.05 eV lower.", "0": "It found no state more than 0.05 eV lower.", "−1": "It found no state more than 0.05 eV lower.", "−2": "It found no state more than 0.05 eV lower.", "−3": "It found no state more than 0.05 eV lower."}}, "g0w0": {"method": "Our DFT code ran G₀W₀ from r²SCAN, without spin–orbit coupling, on the host's own cell, with a k-mesh of 3×3×3, and on the defect's closed shells, with the supercell's 96 sites and one k-point. A closed shell's quasiparticle gives the level with the atoms held, and our own code corrects that for the cell's size, taking its charge as a point. VASP's energy of the relaxation that follows is added where an electron leaves, and subtracted where one arrives. A level that takes several electrons at once is the mean of its steps. These levels weren't converged in the cell's size or checked against measurements, and a d or f level can depend strongly on the functional from which G₀W₀ starts.", "host's_gap_eV": 6.01, "levels": {"(+1/0)": {"r²SCAN's_level_as_percent_of_HSE06's_gap": 85, "G₀W₀'s_level_above_its_valence_band_eV": 5.18, "as_percent_of_its_gap": 86, "steps": [{"from_charge": 1, "to_charge": 0, "G₀W₀'s_level_with_the_atoms_held_eV": 5.73, "r²SCAN's_relaxation_energy_eV": 0.56, "change_in_a_larger_supercell_eV": 0.01}]}, "(0/−1)": {"r²SCAN's_level_as_percent_of_HSE06's_gap": 85, "G₀W₀'s_level_above_its_valence_band_eV": 4.94, "as_percent_of_its_gap": 82, "steps": [{"from_charge": -1, "to_charge": 0, "G₀W₀'s_level_with_the_atoms_held_eV": 4.05, "r²SCAN's_relaxation_energy_eV": 0.88, "change_in_a_larger_supercell_eV": 0.01}]}}}}, "HSE06": {"method": {"name": "HSE06 supercell at one k-point, with the atoms relaxed from where r²SCAN left them after a search in PBEsol, and corrected for its size, with r²SCAN's changes of energy in a larger supercell of 192 atoms", "program": "Our DFT code, after the semilocal runs in VASP 6.6.1, with our own scripts for the search, the relaxations and the size correction", "known_error": "As it's run here, 19 levels of single donors were 0.10 eV from measured ones on average, or 32% of their mean depth. It gave no value for 1 more, which may be the harder ones. The tests of the method as it's run here weren't blind: the calculation, and our rules for which values count, were refined after results on those cases had been seen, though nothing was fitted to them. With an earlier build of VASP, no larger supercell and the atoms held, a blind test missed our pass mark on 20 donors, whose depths were 0.13 eV from measured ones on average (59% of the mean depth)."}, "values": {"host_band_gap_eV": 5.74, "stable_charges": [1, -1], "further_charges_may_be_stable": true, "transition_levels": [{"charges": "+1/-1", "above_valence_band_eV": 4.97, "below_conduction_band_eV": 0.77}]}}, "DD-RSH-CAM": {"method": {"name": "DD-RSH-CAM supercell at one k-point, with the atoms relaxed from where r²SCAN left them after a search in PBEsol, and corrected for its size, with r²SCAN's changes of energy in a larger supercell of 192 atoms", "program": "Our DFT code, after the semilocal runs in VASP 6.6.1, with our own scripts for the search, the relaxations and the size correction", "known_error": "As it's run here, 20 levels of single donors were 0.15 eV from measured ones on average, or 50% of their mean depth, and mostly too deep. The tests of the method as it's run here weren't blind: the calculation, and our rules for which values count, were refined after results on those cases had been seen, though nothing was fitted to them. With an earlier build of VASP, no larger supercell and the atoms held, a blind test missed our pass mark on 17 donors, whose depths were 0.19 eV from measured ones on average (79% of the mean depth)."}, "values": {"host_band_gap_eV": 6.72, "stable_charges": [1, 0, -1], "further_charges_may_be_stable": true, "transition_levels": [{"charges": "+1/0", "above_valence_band_eV": 5.66, "below_conduction_band_eV": 1.06}, {"charges": "0/-1", "above_valence_band_eV": 5.66, "below_conduction_band_eV": 1.06}], "capture_of_a_carrier": {"charge_before": 0, "captures": "hole", "zero_phonon_line_eV": 5.66, "relaxation_energy_eV": 1.01, "mean_phonon_energy_meV": 67, "huang_rhys_factor": 15.1, "classical_barrier_to_nonradiative_capture_eV": 5.34, "emission_peak_if_radiative_eV": 4.65, "emission_width_at_300_K_eV": 0.66}}}}, "agreement": "The functionals r²SCAN, HSE06 and DD-RSH-CAM agree that this defect can turn positive (a donor level) or negative (an acceptor level), but not on its charges: in r²SCAN and DD-RSH-CAM it is stable at a charge of +1, 0 and −1; in HSE06 at +1 and −1. A level counts here however deep it is, and needn't dope the crystal. Further charges may be stable in each. Of the levels that can be compared, (+1/0) differs most: r²SCAN and DD-RSH-CAM put it 85% and 84% of the way up their gaps, and differ by 1% of the gap. These results aren't independent: the hybrids start from r²SCAN's structures and spins, or from each other's, and try no other charge, and r²SCAN takes HSE06's band edges.", "formation_energy_from_the_elements_in_mid_gap": {"about": "The guest comes from its element at 0 K, and any atom that it replaces returns to its own, so no compound limits their chemical potentials. The Fermi level is in the middle of HSE06's gap, and each method has its own lowest charge there. The elements have r²SCAN's structures and magnetic orders in each method, but for weak moments and moves worth under 0.05 eV, and any change that r²SCAN found in a larger supercell is added in each. Unless it's noted otherwise, the r²SCAN and rev-vdW-DF2 values are VASP's, shifted by our DFT code's difference from it on single points in r²SCAN. The HSE06 value comes from the same code and supercells as its levels, with no dispersion forces. The rev-vdW-DF2 value comes from single points in VASP on r²SCAN's structures and spins, at each charge within 0.5 eV of the lowest in r²SCAN. HSE06's and rev-vdW-DF2's formation energies haven't been checked against measurements.", "r²SCAN": {"program": "VASP, shifted towards our DFT code", "charge": 1, "energy_eV": 4.03}, "HSE06": {"program": "our DFT code", "charge": 1, "energy_eV": 3.77, "by_charge_with_fermi_level_at_valence_band_top_eV": {"+1": 0.91, "−1": 10.85}}, "rev-vdW-DF2": {"program": "VASP, shifted towards our DFT code", "charge": 1, "energy_eV": 4.05}, "agreement": {"on_the_sign": "they agree", "spread_eV": 0.28, "spread_as_percent_of_the_mean_size": 7}}, "explaining_quantities": {"about": "These are for the first supercell, and the charges that came out stable, except those whose energy is only an estimate. Each functional relaxes from the last one's structure, and stops once it's predicted to gain under 8 meV more (16 in r²SCAN, after its first step), so distances may be a few hundredths of an Å off its own minimum, or still the last one's. One k-point can split bonds that should be equal, by as much as 6% for a soft centre in a narrow gap, and so a splitting of that size doesn't show a real distortion. A guest's move off its site may be false too. Orbitals are Kohn–Sham ones at the supercell's one k-point, which misses the band edges, and count from that functional's own valence-band top with no correction for the cell's charge, so they aren't transition levels. The nearest atoms needn't all be bonded.", "host_band_edges_on_r²SCAN's_structure_with_the_mean_potentials_aligned": {"r²SCAN": {"valence_band_top_eV": 0.0, "conduction_band_bottom_eV": 4.57}, "HSE06": {"valence_band_top_eV": -0.73, "conduction_band_bottom_eV": 4.98}}, "host_static_permittivity_in_r²SCAN_principal_values": [20.5, 24.6, 25.8], "r²SCAN": {"moments_and_shares": "within VASP's atomic spheres", "nearest_atoms_of_the_replaced_atom_Å": {"Zr": [2.04, 2.15], "Hf": [2.13], "O": [2.53]}, "by_charge": {"+1": {"no_atom_moved_in_this_functional": true, "nearest_atoms_Å": {"Zr": [2.14, 2.22], "Hf": [2.25], "O": [2.43, 2.64, 2.67]}, "guest_off_its_site_Å": 0.03, "largest_move_of_a_host_atom_Å": 0.12, "the_cell's_moment_μB": 0, "highest_filled_orbital": {"eV": -0.11, "percent_on_the_guest": 1}, "lowest_empty_orbital": {"eV": 4.43, "percent_on_the_guest": 0}}, "0": {"nearest_atoms_Å": {"Zr": [2.08, 2.1], "Hf": [2.24], "O": [2.41]}, "guest_off_its_site_Å": 0.2, "largest_move_of_a_host_atom_Å": 0.13, "the_cell's_moment_μB": 1, "moment_on_the_guest_μB": 0.0, "highest_filled_orbital": {"eV": 3.62, "percent_on_the_guest": 1}, "lowest_empty_orbital": {"eV": 4.4, "percent_on_the_guest": 0}}, "-1": {"nearest_atoms_Å": {"Zr": [2.03, 2.04], "Hf": [2.29], "O": [2.48, 2.5, 2.54]}, "guest_off_its_site_Å": 0.46, "largest_move_of_a_host_atom_Å": 0.21, "the_cell's_moment_μB": 0, "highest_filled_orbital": {"eV": 3.49, "percent_on_the_guest": 1}, "lowest_empty_orbital": {"eV": 4.5, "percent_on_the_guest": 0}}, "-2": {"is_settled": false, "nearest_atoms_Å": {"Zr": [1.99, 2.01], "Hf": [2.13], "O": [2.44, 2.48]}, "guest_off_its_site_Å": 0.51, "largest_move_of_a_host_atom_Å": 0.31, "the_cell's_moment_μB": 1, "moment_on_the_guest_μB": 0.0, "highest_filled_orbital": {"eV": 3.75, "percent_on_the_guest": 0}, "lowest_empty_orbital": {"eV": 4.58, "percent_on_the_guest": 0}}, "-3": {"is_settled": false, "nearest_atoms_Å": {"Zr": [1.89, 2.05], "Hf": [2.02], "O": [2.15]}, "guest_off_its_site_Å": 0.74, "largest_move_of_a_host_atom_Å": 0.68, "the_cell's_moment_μB": 0, "highest_filled_orbital": {"eV": 3.8, "percent_on_the_guest": 1}, "lowest_empty_orbital": {"eV": 4.59, "percent_on_the_guest": 0}}}}, "HSE06": {"moments_and_shares": "Hirshfeld's and Voronoi's, in our DFT code", "nearest_atoms_of_the_replaced_atom_Å": {"Zr": [2.04, 2.15], "Hf": [2.14], "O": [2.53]}, "by_charge": {"+1": {"nearest_atoms_Å": {"Zr": [2.13, 2.23], "Hf": [2.26], "O": [2.45, 2.63]}, "guest_off_its_site_Å": 0.03, "largest_move_of_a_host_atom_Å": 0.12, "the_cell's_moment_μB": 0, "highest_filled_orbital": {"eV": -0.08, "percent_on_the_guest": 12}, "lowest_empty_orbital": {"eV": 5.63, "percent_on_the_guest": 8}}, "-1": {"nearest_atoms_Å": {"Zr": [2.03, 2.05], "Hf": [2.34], "O": [2.45]}, "guest_off_its_site_Å": 0.49, "largest_move_of_a_host_atom_Å": 0.22, "the_cell's_moment_μB": 0, "highest_filled_orbital": {"eV": 4.02, "percent_on_the_guest": 12}, "lowest_empty_orbital": {"eV": 5.68, "percent_on_the_guest": 8}}, "-2": {"is_settled": false, "nearest_atoms_Å": {"Zr": [1.99, 2.06], "Hf": [2.11], "O": [2.43, 2.48]}, "guest_off_its_site_Å": 0.48, "largest_move_of_a_host_atom_Å": 0.32, "the_cell's_moment_μB": 1, "moment_on_the_guest_μB": 0.03, "highest_filled_orbital": {"eV": 4.25, "percent_on_the_guest": 12}, "lowest_empty_orbital": {"eV": 5.77, "percent_on_the_guest": 1}}, "-3": {"is_settled": false, "nearest_atoms_Å": {"Zr": [1.89, 2.03], "Hf": [2.04], "O": [2.15]}, "guest_off_its_site_Å": 0.75, "largest_move_of_a_host_atom_Å": 0.7, "the_cell's_moment_μB": 0, "highest_filled_orbital": {"eV": 4.29, "percent_on_the_guest": 13}, "lowest_empty_orbital": {"eV": 5.75, "percent_on_the_guest": 3}}}}, "DD-RSH-CAM": {"moments_and_shares": "Hirshfeld's and Voronoi's, in our DFT code", "nearest_atoms_of_the_replaced_atom_Å": {"Zr": [2.03, 2.13], "Hf": [2.15], "O": [2.52]}, "by_charge": {"+1": {"nearest_atoms_Å": {"Zr": [2.13, 2.22], "Hf": [2.29], "O": [2.45, 2.61]}, "guest_off_its_site_Å": 0.04, "largest_move_of_a_host_atom_Å": 0.12, "the_cell's_moment_μB": 0, "highest_filled_orbital": {"eV": -0.02, "percent_on_the_guest": 22}, "lowest_empty_orbital": {"eV": 6.61, "percent_on_the_guest": 8}}, "0": {"nearest_atoms_Å": {"Zr": [2.07, 2.12], "Hf": [2.28], "O": [2.41]}, "guest_off_its_site_Å": 0.14, "largest_move_of_a_host_atom_Å": 0.17, "the_cell's_moment_μB": 1, "moment_on_the_guest_μB": 0.03, "highest_filled_orbital": {"eV": 4.61, "percent_on_the_guest": 13}, "lowest_empty_orbital": {"eV": 6.64, "percent_on_the_guest": 9}}, "-1": {"nearest_atoms_Å": {"Zr": [2.03, 2.06], "Hf": [2.39], "O": [2.44, 2.54]}, "guest_off_its_site_Å": 0.49, "largest_move_of_a_host_atom_Å": 0.22, "the_cell's_moment_μB": 0, "highest_filled_orbital": {"eV": 4.42, "percent_on_the_guest": 12}, "lowest_empty_orbital": {"eV": 6.65, "percent_on_the_guest": 9}}, "-2": {"is_settled": false, "nearest_atoms_Å": {"Zr": [1.99, 2.05], "Hf": [2.16], "O": [2.42]}, "guest_off_its_site_Å": 0.48, "largest_move_of_a_host_atom_Å": 0.3, "the_cell's_moment_μB": 1, "moment_on_the_guest_μB": 0.03, "highest_filled_orbital": {"eV": 4.6, "percent_on_the_guest": 12}, "lowest_empty_orbital": {"eV": 6.76, "percent_on_the_guest": 1}}, "-3": {"is_settled": false, "nearest_atoms_Å": {"Zr": [1.88, 2.04], "Hf": [2.05], "O": [2.16]}, "guest_off_its_site_Å": 0.74, "largest_move_of_a_host_atom_Å": 0.71, "the_cell's_moment_μB": 0, "highest_filled_orbital": {"eV": 4.64, "percent_on_the_guest": 13}, "lowest_empty_orbital": {"eV": 6.74, "percent_on_the_guest": 3}}}}}, "structure": {"host": {"relaxed_in": "r²SCAN", "relaxed_by": "our DFT code", "cell": {"a": 5.051, "b": 5.078, "c": 5.266, "beta": 90.03}, "sites": [["Hf", "2a", 0.2324, 0, 0.032], ["Zr", "2a", 0.234, 0.501, 0.4687], ["O", "2a", 0.0368, 0.2497, 0.7328], ["O", "2a", 0.0386, 0.7501, 0.7708], ["O", "2a", 0.428, 0.1385, 0.3663], ["O", "2a", 0.4337, 0.6431, 0.1328]], "starting_structure": "an ordered model of a disordered alloy, made by putting other elements into a structure from the Materials Project or the Crystallography Open Database and relaxing it with the learned potential PET-OMat"}, "defect_in_r²SCAN": {"supercell_vectors_Å": [[-0.005, 0.0, 10.532], [10.099, 0.0, 5.265], [-0.002, 10.155, 5.266]], "the_16_nearest_atoms_from_the_guest_by_charge_Å": {"+1": [["Zr", 1.79, -0.75, 0.92], ["Zr", -1.03, 1.89, 0.56], ["Hf", -1.03, -0.77, -1.84], ["O", -2.25, 0.54, -0.74], ["O", 0.67, 0.01, 2.56], ["O", 0.67, 0.01, -2.58], ["O", 0.05, -2.47, -1.21], ["O", 2.63, 0.53, -0.69], ["O", -1.97, 0.54, 1.91], ["O", 0.01, 2.52, -1.21], ["O", 0.72, 2.49, 1.4], ["O", 0.72, -2.53, 1.41], ["O", -2.34, -1.99, -0.54], ["Hf", 1.7, 1.82, -2.09], ["O", 2.71, -2.01, -0.53], ["Zr", -0.99, -3.26, 0.54]], "0": [["Zr", 1.62, -0.95, 0.9], ["Zr", -1.03, 1.74, 0.6], ["Hf", -1.04, -0.93, -1.76], ["O", -2.28, 0.39, -0.68], ["O", 0.65, -0.17, -2.54], ["O", 0.0, 2.39, -1.17], ["O", 0.62, -0.16, 2.62], ["O", 2.66, 0.36, -0.7], ["O", -1.99, 0.39, 1.95], ["O", 0.69, 2.39, 1.46], ["O", 0.02, -2.67, -1.21], ["Hf", 1.68, 1.65, -2.04], ["O", 0.77, -2.85, 1.45], ["O", -2.43, -2.16, -0.54], ["O", 2.68, -2.18, -0.51], ["Zr", -1.0, -3.37, 0.57]], "-1": [["Zr", -1.17, 1.53, 0.66], ["Zr", 1.35, -1.2, 0.93], ["Hf", -1.16, -1.19, -1.58], ["O", -0.14, 2.21, -1.11], ["O", -2.43, 0.18, -0.59], ["O", 0.52, -0.42, -2.45], ["O", 2.55, 0.14, -0.64], ["O", 0.54, 2.18, 1.54], ["O", 0.47, -0.38, 2.69], ["Hf", 1.53, 1.41, -1.95], ["O", -2.13, 0.2, 2.05], ["O", -0.15, -2.98, -1.2], ["O", 2.51, -2.4, -0.46], ["O", 0.65, -3.12, 1.51], ["O", 2.88, 0.16, 2.06], ["O", -2.67, -2.4, -0.51]], "-2, not settled": [["Zr", 1.26, -1.22, 0.93], ["Zr", -1.16, 1.48, 0.73], ["Hf", -1.03, -1.25, -1.39], ["O", -0.13, 2.19, -1.05], ["O", -2.41, 0.14, -0.53], ["O", 0.53, -0.43, -2.47], ["O", 2.57, 0.12, -0.6], ["O", 0.57, 2.14, 1.59], ["Hf", 1.53, 1.37, -1.9], ["O", 0.45, -0.36, 2.77], ["O", -2.15, 0.17, 2.12], ["O", -0.19, -3.16, -1.17], ["O", 2.51, -2.45, -0.44], ["O", 0.63, -3.15, 1.58], ["O", 2.89, 0.13, 2.13], ["O", -2.66, -2.45, -0.45]], "-3, not settled": [["Zr", -0.91, 1.1, 1.24], ["Hf", -1.37, -0.97, -1.13], ["Zr", 1.21, -0.92, 1.38], ["O", 0.31, -0.24, -2.11], ["Hf", 1.29, 1.54, -1.43], ["O", 2.45, 0.32, -0.2], ["O", -0.3, 2.41, -0.54], ["O", -2.65, 0.34, -0.08], ["O", -0.31, -2.71, -0.65], ["O", 0.16, -0.01, 3.15], ["O", 2.35, -2.23, 0.01], ["O", 0.33, 2.54, 2.16], ["O", 0.39, -2.84, 2.02], ["O", -2.41, 0.33, 2.62], ["O", -2.35, 0.35, -2.7], ["O", -2.83, -2.25, -0.02]]}}}, "notes": {"on all the methods": ["Charges from +1 to −3 were calculated, in a supercell of 96 atoms whose images lie 10.5 Å apart. There, at one mean-value k-point, away from Γ, VASP relaxed 122 defect structures with PBEsol, and then, with r²SCAN, the best at each charge that the defect held. A relaxation stops, often at its first step in the second functional, once it is predicted to gain under 4 meV more in the first or 8 meV in the second (16 after its first step), and that gain is counted. One that runs out of steps may have up to 50 meV left. The size correction (after Kumagai and Oba) uses a static permittivity of 20 to 26 by axis. Of the structures in PBEsol, 36 began from random distortions on the reported site, at charges of +1, 0, −1, −2 and −3. Where PBEsol left other forms near the best there, the lowest few were relaxed in r²SCAN too. Last, six in PBEsol began from the best structure of a nearby charge. That stage, with its finds carried to nearby charges, lowered the first supercell's own state by 0.29 eV at −3. Since the first supercell's size can decide between close structures, two more of them, at charges of −2 and −3, were relaxed in r²SCAN in a larger one too. No clearly lower state came of that. Each of three sites of O had its own search through the charges. The numbers here are for the site O3, on which the defect costs least in r²SCAN, to within 0.05 eV, at a charge of 0. Of the four sites that O has, only three were calculated.", "The levels on the other sites are only for information, and are from r²SCAN's energies in the first supercell, counted from HSE06's valence-band top. On O1 it costs 0.12 eV more in mid-gap, and has (+1/0) at 4.76 eV; (0/−1) at 4.82 eV; (−1/−2) at 5.18 eV; (−2/−3) at 5.37 eV. On O2 it costs 0.21 eV more in mid-gap, and has (+1/−1) at 4.75 eV.", "Only the nearest neighbours are listed, so longer bonds may be left out.", "An element's sites are numbered in the order in which the structure lists them.", "Every value leaves out spin–orbit coupling, which in r²SCAN narrows the host's gap by 0.03 eV (1%).", "The host was relaxed with its symmetry kept. On a coarser k-mesh that both codes took, VASP's gap with the supercell's PAW files differs from our DFT code's in HSE06 by −0.027 eV (−0.5%), and in DD-RSH-CAM by −0.045 eV (−0.7%). The conduction-band bottom is set by our DFT code's gap, so depths below it from VASP's cells would change by as much against VASP's own.", "DD-RSH-CAM's share of exact exchange comes from the electronic permittivity in r²SCAN, and wasn't made self-consistent. Fitted to the screening in the random-phase approximation on r²SCAN's bands, its inverse range is 1.51 Å⁻¹.", "The search can still miss a lower structure. In 91 settled defects of a random sample, twelve further random starting structures at each charge that they held lowered the least energy at some Fermi level by over 0.1 eV in 11, in r²SCAN's first supercell. The median of those falls was 0.4 eV (17% of the gap), and the largest 1.9 eV. Counting unstable charges too, 27 of 424 states fell by over 0.1 eV. This record's values include no such further random structures.", "At a charge of −3, the stage with random starts replaced the search's earlier state, for a gain of under 0.5 eV. That earlier state may not have gone on to any larger supercell or hybrid, where it could be the lower. ", "To scale any error here, 0.1 eV is 1.8% of this crystal's gap in HSE06. The tests and other runs of ours that the methods' notes cite mostly used earlier builds of the programs."], "on r²SCAN": ["Aligned by the mean electrostatic potential, HSE06's valence-band top lies 0.73 eV below r²SCAN's, and its conduction-band bottom 0.41 eV above r²SCAN's, whose gap is 4.57 eV with the supercell's settings. Unless it is said below, a deep level stays put while those edges move, so its depth changes by that edge's shift.", "With r²SCAN, VASP also relaxed the states that are stable or nearly so in a larger supercell, of 192 atoms whose images lie 14.3 Å apart, and corrected them likewise. That changed their energies by 0.00 eV at +1, +0.01 eV at 0, +0.02 eV at −1, +0.03 eV at −2 and +0.13 eV at −3. The results include those changes, while the structures and the relaxation that follows a capture are the first cell's. Any other charge takes the change of the nearest one that was repeated. Counting from the valence-band top, the first cell alone gave (+1/0) at 4.82 eV; (0/−1) at 4.83 eV; (−1/−2) at 5.11 eV; (−2/−3) at 5.16 eV. Not all of that is settled. A still larger cell might move (−2/−3) by up to as much again, either way.", "At a charge of +1, it has 2 Zr at 2.14 to 2.22 Å, 1 Hf at 2.25 Å and 1 O at 2.43 Å, where O had 2 Zr at 2.04 to 2.15 Å, 1 Hf at 2.14 Å and 1 O at 2.53 Å. At a charge of 0, with one unpaired electron and 66% of the atoms' spin on two Zr, it has 2 Zr at 2.09 Å, 1 Hf at 2.24 Å and 1 O at 2.41 Å, where O had 2 Zr at 2.04 to 2.15 Å, 1 Hf at 2.14 Å and 1 O at 2.53 Å. At a charge of −1, it has 2 Zr at 2.04 Å, 1 Hf at 2.29 Å and 1 O at 2.48 Å, where O had 2 Zr at 2.04 to 2.15 Å and 1 Hf at 2.14 Å, and lies 0.5 Å off the site. At a charge of −2, with one unpaired electron and 55% of the atoms' spin on one Zr, it has 2 Zr at 2.00 Å and 1 Hf at 2.13 Å, where O had 2 Zr at 2.04 to 2.15 Å and 1 Hf at 2.14 Å, and lies 0.5 Å off the site. At a charge of −3, it has 2 Zr at 1.89 to 2.05 Å, 1 Hf at 2.02 Å and 1 O at 2.15 Å, where O had 2 Zr at 2.04 to 2.15 Å and 1 Hf at 2.14 Å, and lies 0.7 Å off the site.", "These energies put the crystal 19 meV per atom above its competing phases of other formulas, which is within the functional's error, so it is taken as level with them, which narrows the chemical potentials' range or fixes them.", "At a charge of 0 the defect can capture a hole from the valence-band top, which frees 4.83 eV. The atoms then move, by 2.3 amu^½ Å in mass-weighted distance, and give 0.94 eV to phonons, so the emission peaks at 3.90 eV. Of that relaxation, 0.30 eV is the correction for the cell's size, mostly for the ions' polarisation beyond it. The motion and its forces are only those within the cell. By the forces that set off that motion, the phonons' mean energy is 66 meV, and so the Huang–Rhys factor is 14. That makes the band 0.59 eV wide at half its height in the cold, and 0.63 eV at 300 K. The two states' parabolas cross 4.1 eV up, which is the classical barrier to capture without light. Any error in HSE06's gap passes into these energies. Stiff modes rule the phonons' mean energy, so the Huang–Rhys factor is a lower bound. The hole is taken from its band's edge, though by this method it first traps itself in this crystal, by 0.58 eV, which would lower the zero-phonon line by as much. In our tests of an earlier version of this method in GaN, emission peaks were 0.15 to 0.9 eV too low, or 4 to 26% of its gap.", "A charge more negative than −1 would be unusual for this defect, and isn't counted. Its last electrons may be trapped on the host's atoms beside it. Whether a charge more negative than −1 is stable isn't known, since that turns on an energy that this method can't give.", "These numbers aren't settled, and are only for information. With the Fermi level at the valence-band top, the formation energy came out at 11.30 eV at a charge of −2 and 16.57 eV at −3. Counted from the valence-band top, the runs put the level (−1/−2) at 5.12 eV and the level (−2/−3) at 5.26 eV.", "H₂ and O₂ are taken as no richer than at 1000 K and 1 bar, and all else is at 0 K. With the Fermi level less than 3.49 eV above the valence-band top its energy is below zero, so it would form until it had pushed the Fermi level back.", "The charge 0 is stable by only 0.01 eV, which is within this method's error, so it may not be stable at all. HSE06 often makes so wide a gap too narrow, by a few tenths of an eV or, in the widest, by over 2 eV, so levels may lie further from one edge or both than is given, and one just inside the true gap may be missed. The edges' error also passes into the formation energies of charged states, and of those with a shallow or localised carrier.", "The chemical potentials rest on energies at 0 K in r²SCAN, by our DFT code, of the elements, the host and any competing phases, each relaxed within its symmetry and searched for lower magnetic states in small cells. Those phases were picked from lists of known and predicted crystals by earlier calculations and learned potentials' estimates, so one may have been missed. Unmeasured cells that seem to be only the host with a little of the guest weren't counted.", "The formation energy depends only on the difference between the two chemical potentials, and other pairs may give the same.", "Between the charges +1 and 0 this H's Bader charge changes by only 0.06 e, so the carriers that make that difference probably lie mostly on the host's atoms.", "Between the charges 0 and −1 this H's Bader charge changes by only 0.02 e, so the carriers that make that difference probably lie mostly on the host's atoms.", "Between the charges −1 and −2 this H's Bader charge changes by only 0.02 e, so the carriers that make that difference probably lie mostly on the host's atoms."], "on HSE06": ["Our DFT code then relaxed the perfect cell and five of the defect's structures in HSE06, on the same lattice. The perfect cell's atoms moved by up to 0.02 Å, which gained 0.13 eV, and the defect's structures were given the same moves beforehand. The valence-band top and the gap of 5.74 eV are HSE06's by our DFT code for the crystal's own cell, whose atoms were relaxed likewise, but on a k-mesh and with its symmetry kept. That widened the gap by 0.03 eV.", "The study in r²SCAN has these doubts. A charge more negative than −1 would be unusual for this defect, and isn't counted. Its last electrons may be trapped on the host's atoms beside it. Whether a charge more negative than −1 is stable isn't known, since that turns on an energy that this method can't give. The hybrid started only from its structures, so a level beside a charge of −2 isn't settled here either.", "At each structure's end our DFT code searched for a lower electronic state, with the net spin free. The atoms were held in that search, so it can miss a state that is lower only once they have moved. For the states that count it found none more than 0.03 eV lower.", "With r²SCAN, VASP also relaxed the states that are stable or nearly so in a larger supercell, of 192 atoms whose images lie 14.3 Å apart, and corrected them likewise. That changed their energies by 0.00 eV at +1, +0.01 eV at 0, +0.02 eV at −1, +0.03 eV at −2 and +0.13 eV at −3. HSE06 wasn't run in that cell, and its energies at those charges are given the same changes. A still larger cell might move a level by up to as much again, either way. Any other charge takes the change of the nearest one that was repeated.", "As the Fermi level rises through the gap, the defect's charge seems to go from +1 to −1, then −2, then −3. (+1/−1) lies 4.97 eV above the valence-band top and 0.77 eV below the conduction-band bottom. It takes more than one electron at once, but there the charge 0 lies 0.02 eV higher, so near that a negative U isn't shown. (−1/−2) isn't settled, and came out 5.20 eV above the valence-band top and 0.53 eV below the conduction-band bottom. (−2/−3) isn't settled, and came out 5.35 eV above the valence-band top and 0.38 eV below the conduction-band bottom.", "Counting from the valence-band top, the study from r²SCAN's energies, in HSE06's gap of 5.71 eV on r²SCAN's structure, has (+1/0) at 4.83 eV; (0/−1) at 4.84 eV; (−1/−2) at 5.12 eV; (−2/−3) at 5.26 eV. Not all of that study's levels are settled.", "At a charge of +1, it has 2 Zr at 2.13 to 2.23 Å, 1 Hf at 2.26 Å and 1 O at 2.45 Å, where O had 2 Zr at 2.03 to 2.15 Å, 1 Hf at 2.15 Å and 1 O at 2.53 Å. At a charge of −1, it has 2 Zr at 2.04 Å, 1 Hf at 2.34 Å and 1 O at 2.45 Å, where O had 2 Zr at 2.03 to 2.15 Å and 1 Hf at 2.15 Å, and lies 0.5 Å off the site. At a charge of −2, with one unpaired electron and 51% of the atoms' spin on one Zr, it has 2 Zr at 1.99 to 2.06 Å and 1 Hf at 2.11 Å, where O had 2 Zr at 2.03 to 2.15 Å and 1 Hf at 2.15 Å, and lies 0.5 Å off the site. At a charge of −3, it has 2 Zr at 1.89 to 2.03 Å, 1 Hf at 2.04 Å and 1 O at 2.15 Å, where O had 2 Zr at 2.03 to 2.15 Å and 1 Hf at 2.15 Å, and lies 0.8 Å off the site, and one Zr atom has moved 0.7 Å towards the defect's site.", "The defect's own relaxation in HSE06 gained 0.01 eV at +1, 0.02 eV at 0, 0.03 eV at −1, 0.04 eV at −2 and 0.03 eV at −3.", "The following capture's numbers are only for information, and aren't settled, since one of its two states isn't counted as stable. At a charge of −1 the defect can capture a hole from the valence-band top, which frees 4.95 eV. The atoms then move, by 2.9 amu^½ Å in mass-weighted distance, and give 0.97 eV to phonons, so the emission peaks at 3.98 eV. Of that relaxation, 0.30 eV is the correction for the cell's size, mostly for the ions' polarisation beyond it. The motion and its forces are only those within the cell. By the forces that set off that motion, the phonons' mean energy is 61 meV, and so the Huang–Rhys factor is 16. That makes the band 0.57 eV wide at half its height in the cold, and 0.63 eV at 300 K. The two states' parabolas cross 4.1 eV up, which is the classical barrier to capture without light. Any error in HSE06's gap passes into these energies. This capture is at the level (0/−1), 4.95 eV above the valence-band top and 0.79 eV below the conduction-band bottom. That isn't among the levels above, since the state at a charge of 0 misses being stable by 0.02 eV where it comes nearest. In that state, with one unpaired electron and 46% of the atoms' spin on one Zr, it has 2 Zr at 2.07 to 2.13 Å, 1 Hf at 2.26 Å and 1 O at 2.43 Å, where O had 2 Zr at 2.03 to 2.15 Å, 1 Hf at 2.15 Å and 1 O at 2.53 Å.", "HSE06 often makes so wide a gap too narrow, by a few tenths of an eV or, in the widest, by over 2 eV, so levels may lie further from one edge or both than is given, and one just inside the true gap may be missed."], "on DD-RSH-CAM": ["Our DFT code then relaxed the perfect cell and five of the defect's structures in DD-RSH-CAM, on the same lattice. The perfect cell's atoms moved by up to 0.06 Å, which gained 0.25 eV, and the defect's structures were given the same moves beforehand. The valence-band top and the gap of 6.72 eV are DD-RSH-CAM's by our DFT code for the crystal's own cell, whose atoms were relaxed likewise, but on a k-mesh and with its symmetry kept. That widened the gap by 0.06 eV. DD-RSH-CAM's share of exact exchange falls from 100% at short range to 20% at long range, which is the inverse of the crystal's electronic permittivity, and is half way between at 0.3 Å. Where a band edge is made of d levels whose shell isn't full, DD-RSH-CAM's gap can be far too wide: by 1 to 3 eV in the monoxides from MnO to NiO (Liu et al., 2020, J. Phys.: Condens. Matter 32, 015502). In our tests it is 0.7 eV too wide in TiO₂, whose shell is empty, and in LiCoO₂, whose cobalt has no moment, it is 6.5 eV where HSE06 gives 4.2.", "The study in r²SCAN has these doubts. A charge more negative than −1 would be unusual for this defect, and isn't counted. Its last electrons may be trapped on the host's atoms beside it. Whether a charge more negative than −1 is stable isn't known, since that turns on an energy that this method can't give. The hybrid started only from its structures, so a level beside a charge of −2 isn't settled here either.", "At each structure's end our DFT code searched for a lower electronic state, with the net spin free. The atoms were held in that search, so it can miss a state that is lower only once they have moved. For the states that count it found none more than 0.03 eV lower.", "With r²SCAN, VASP also relaxed the states that are stable or nearly so in a larger supercell, of 192 atoms whose images lie 14.3 Å apart, and corrected them likewise. That changed their energies by 0.00 eV at +1, +0.01 eV at 0, +0.02 eV at −1, +0.03 eV at −2 and +0.13 eV at −3. DD-RSH-CAM wasn't run in that cell, and its energies at those charges are given the same changes. A still larger cell might move a level by up to as much again, either way. Any other charge takes the change of the nearest one that was repeated.", "As the Fermi level rises through the gap, the defect's charge seems to go from +1 to 0, then −1, then −2, then −3. (+1/0) lies 5.66 eV above the valence-band top and 1.06 eV below the conduction-band bottom. (0/−1) lies 5.66 eV above the valence-band top and 1.06 eV below the conduction-band bottom. (−1/−2) isn't settled, and came out 5.86 eV above the valence-band top and 0.86 eV below the conduction-band bottom. (−2/−3) isn't settled, and came out 5.99 eV above the valence-band top and 0.73 eV below the conduction-band bottom.", "Counting from the valence-band top, the study from r²SCAN's energies, in HSE06's gap of 5.7 eV, has (+1/0) at 4.83 eV; (0/−1) at 4.84 eV; (−1/−2) at 5.12 eV; (−2/−3) at 5.26 eV. That puts (+1/0) 0.87 eV, (0/−1) 0.87 eV, (−1/−2) 0.59 eV and (−2/−3) 0.44 eV below HSE06's conduction-band bottom. Not all of that study's levels are settled.", "At a charge of +1, it has 2 Zr at 2.13 to 2.22 Å, 1 Hf at 2.29 Å and 1 O at 2.45 Å, where O had 2 Zr at 2.03 to 2.13 Å, 1 Hf at 2.16 Å and 1 O at 2.53 Å. At a charge of 0, with one unpaired electron and 55% of the atoms' spin on one Zr, it has 2 Zr at 2.07 to 2.12 Å, 1 Hf at 2.28 Å and 1 O at 2.41 Å, where O had 2 Zr at 2.03 to 2.13 Å, 1 Hf at 2.16 Å and 1 O at 2.53 Å. At a charge of −1, it has 2 Zr at 2.03 to 2.06 Å, 1 Hf at 2.39 Å and 1 O at 2.44 Å, where O had 2 Zr at 2.03 to 2.13 Å and 1 Hf at 2.16 Å, and lies 0.5 Å off the site. At a charge of −2, with one unpaired electron and 52% of the atoms' spin on one Zr, it has 2 Zr at 1.99 to 2.05 Å, 1 Hf at 2.16 Å and 1 O at 2.42 Å, where O had 2 Zr at 2.03 to 2.13 Å and 1 Hf at 2.16 Å, and lies 0.5 Å off the site. At a charge of −3, it has 2 Zr at 1.88 to 2.04 Å, 1 Hf at 2.05 Å and 1 O at 2.16 Å, where O had 2 Zr at 2.03 to 2.13 Å and 1 Hf at 2.16 Å, and lies 0.7 Å off the site, and one Zr atom has moved 0.7 Å towards the defect's site.", "The defect's own relaxation in DD-RSH-CAM gained 0.01 eV at +1, 0.06 eV at 0, 0.05 eV at −1, 0.06 eV at −2 and 0.05 eV at −3.", "At a charge of 0 the defect can capture a hole from the valence-band top, which frees 5.66 eV. The atoms then move, by 2.3 amu^½ Å in mass-weighted distance, and give 1.01 eV to phonons, so the emission peaks at 4.65 eV. Of that relaxation, 0.31 eV is the correction for the cell's size, mostly for the ions' polarisation beyond it. The motion and its forces are only those within the cell. By the forces that set off that motion, the phonons' mean energy is 67 meV, and so the Huang–Rhys factor is 15. That makes the band 0.61 eV wide at half its height in the cold, and 0.66 eV at 300 K. The two states' parabolas cross 5.3 eV up, which is the classical barrier to capture without light. Any error in DD-RSH-CAM's gap passes into these energies. Stiff modes rule the phonons' mean energy, so the Huang–Rhys factor is a lower bound. This hybrid's light, as it's calculated here, wasn't checked against measurement.", "The charge 0 is stable by only 0.01 eV, which is within this method's error, so it may not be stable at all."]}, "run_times": ["HSE06 single point, with a search for lower states, in our DFT code, 2 runs (96 atoms): 794 to 1,530 s each on 8 vCPUs (AMD EPYC, Intel Xeon).", "HSE06 relaxation, with a search for lower states, in our DFT code, 6 runs (96 atoms): 1,096 to 2,156 s each on 8 vCPUs (Intel Xeon).", "HSE06 band edges of the host in our DFT code (12 atoms): 17 s on 16 vCPUs (AMD EPYC).", "HSE06 relaxation of the host's own cell in our DFT code (12 atoms): 60 s on 8 vCPUs (Intel Xeon).", "HSE06 band edges of the host in our DFT code (12 atoms): 54 s on 8 vCPUs (Intel Xeon).", "DD-RSH-CAM single point, with a search for lower states, in our DFT code, 2 runs (96 atoms): 550 to 2,117 s each on 8 vCPUs (Intel Xeon).", "DD-RSH-CAM relaxation, with a search for lower states, in our DFT code, 6 runs (96 atoms): 1,758 to 5,414 s each on 8 vCPUs (AMD EPYC, Intel Xeon).", "DD-RSH-CAM band edges of the host in our DFT code (12 atoms): 31 s on 16 vCPUs (AMD EPYC).", "DD-RSH-CAM relaxation of the host's own cell in our DFT code (12 atoms): 119 s on 8 vCPUs (AMD EPYC).", "DD-RSH-CAM band edges of the host in our DFT code (12 atoms): 67 s on 8 vCPUs (AMD EPYC).", "HSE06 single point of a reference in our DFT code, 2 runs (2 atoms): 5 to 10 s each on 8 vCPUs (AMD EPYC).", "r²SCAN single point, with a search for lower states, in our DFT code, 6 runs (96 atoms): 97 to 358 s each on 8 vCPUs (AMD EPYC, Intel Xeon).", "r²SCAN single point of a reference in our DFT code, 2 runs (2 atoms): 4 to 9 s each on 8 vCPUs (AMD EPYC).", "G₀W₀ of the host in our DFT code (12 atoms): 27 s on 16 vCPUs (AMD EPYC).", "G₀W₀ of a doped supercell in our DFT code, 3 runs (96 atoms): 250 to 268 s each on 16 vCPUs (AMD EPYC)."]}